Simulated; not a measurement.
{"formula": "SrZrSiO5", "space_group": "C2/c", "property": "electronic permittivity and Born charges", "method": {"name": "HSE06 perturbation theory, with the ions held, on the structure from r²SCAN", "program": "dft", "known_error": "In our tests of HSE06 on 19 crystals without moments, the electronic permittivity was typically 2% from the measured one, and at worst 35% too low."}, "notes": ["The indices and the reflectance, at normal incidence, hold well below the gap and above the vibrations, and the polarisability is by Clausius and Mossotti's relation. A single permittivity is a mean over directions, and the single index and the reflectance follow from the mean electronic permittivity. The principal indices are listed lowest first, and the birefringence is their spread.", "Tensors have x along a and y in the plane of a and b, and a Born tensor is that of the atom at its site's listed position, with a row for each direction of the field. An element's sites are numbered in the structure's order.", "The structure's stability wasn't tested in HSE06.", "The remaining notes are on the crystal's structure and ground state.", "The gap in r²SCAN is typically 20 to 30% too narrow, by our tests."], "values": {"electronic_permittivity": 3.28, "refractive_index": 1.81, "principal_refractive_indices": [1.771, 1.81, 1.852], "birefringence": 0.082, "reflectance_below_the_gap": 0.083, "electronic_polarisability_Å3_per_formula_unit": 11.1, "electronic_permittivity_tensor": [[3.15, 0, -0.07], [0, 3.27, 0], [-0.07, 0, 3.41]], "born_charges_e": [{"site": "Sr", "mean": 2.49, "tensor": [[2.45, 0, 0.11], [0, 2.82, 0], [0.13, 0, 2.21]]}, {"site": "Zr", "mean": 5.42, "tensor": [[4.96, 0.08, -0.72], [0.3, 4.83, 0.24], [-0.31, 0.82, 6.48]]}, {"site": "Si", "mean": 3.46, "tensor": [[3.26, 0, 0.5], [0, 3.81, 0], [-0.17, 0, 3.31]]}, {"site": "O1", "mean": -2.77, "tensor": [[-1.79, 0, 1.41], [0, -2.09, 0], [1.32, 0, -4.43]]}, {"site": "O2", "mean": -2.12, "tensor": [[-1.85, 0.3, 0.17], [0.23, -2.59, -0.68], [0.21, -0.67, -1.92]]}, {"site": "O3", "mean": -2.18, "tensor": [[-2.6, -0.61, -0.82], [-0.65, -2.09, -0.37], [-0.69, -0.39, -1.86]]}]}, "structure": {"cell": {"a": 6.883, "b": 9.187, "c": 7.451, "beta": 113.41}, "sites": [["Sr", "4e", 0, 0.3348, 0.25], ["Zr", "4a", 0, 0, 0], ["Si", "4e", 0, 0.683, 0.25], ["O", "4e", 0, 0.078, 0.25], ["O", "8f", 0.0968, 0.2138, 0.6245], ["O", "8f", 0.1792, 0.4264, 0.9017]], "relaxed_in": "r²SCAN", "starting_structure": "a calculated one from the Alexandria database"}, "ground_state": {"method": "r²SCAN", "program": "dft", "energy_above_hull_meV_per_atom": 18, "magnetic_order": "none"}, "run_times": {"this_property": ["HSE06 single point (16 atoms, 16 k-points): 9 s on 16 vCPUs (AMD EPYC).", "HSE06 DFPT permittivity and Born charges with their ground state (16 atoms, 16 k-points, further k-points of its own for the field's response): 57 s on 16 vCPUs (AMD EPYC).", "Together these used 18 vCPU-minutes."]}}